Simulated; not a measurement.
{"formula": "Hf7ZrO16", "space_group": "P1", "property": "Bader charges", "method": {"name": "r²SCAN, with Bader's analysis of the density", "program": "our DFT code", "known_error": "In our tests on over 100 crystals, our DFT code's and VASP's mean charges of an element differed by 0.01 e in the median, and by about 0.3 e at most, in perchlorates, where our DFT code's match a calculation with all the electrons."}, "notes": ["A Bader charge is not an oxidation state: in a salt it's usually smaller, and in an alloy it also counts how the atoms share the space.", "Our own script averages the atoms' charges, and gives any maximum of the density on a bond between two like atoms of a non-metal or metalloid to those atoms.", "The values leave out spin–orbit coupling.", "The remaining notes are on the crystal's structure and ground state.", "The gap in r²SCAN is typically 20 to 30% too narrow, by our tests."], "structure": {"cell": {"a": 7.137, "b": 7.146, "c": 7.276, "alpha": 119.25, "beta": 119.16, "gamma": 90.33}, "sites": [["Hf", "1a", 0, 0, 0], ["Hf", "1a", 0.0167, 0.0165, 0.4999], ["Hf", "1a", 0.0326, 0.5323, 0.5653], ["Hf", "1a", 0.0493, 0.5493, 0.065], ["Hf", "1a", 0.4997, 0.4991, 0.0001], ["Hf", "1a", 0.5324, 0.0313, 0.5646], ["Hf", "1a", 0.5497, 0.0486, 0.0646], ["Zr", "1a", 0.5174, 0.5161, 0.5013], ["O", "1a", 0.0004, 0.8604, 0.6645], ["O", "1a", 0.1216, 0.3709, 0.7642], ["O", "1a", 0.1782, 0.928, 0.3012], ["O", "1a", 0.1861, 0.5481, 0.398], ["O", "1a", 0.3207, 0.1787, 0.1639], ["O", "1a", 0.3693, 0.7268, 0.8975], ["O", "1a", 0.389, 0.1384, 0.8005], ["O", "1a", 0.4096, 0.6602, 0.2634], ["O", "1a", 0.5011, 0.359, 0.6654], ["O", "1a", 0.6224, 0.8726, 0.7653], ["O", "1a", 0.6784, 0.4272, 0.2992], ["O", "1a", 0.6877, 0.0481, 0.3991], ["O", "1a", 0.8202, 0.6811, 0.1643], ["O", "1a", 0.8688, 0.2279, 0.8988], ["O", "1a", 0.8918, 0.6402, 0.802], ["O", "1a", 0.9104, 0.1598, 0.2646]], "relaxed_in": "r²SCAN", "starting_structure": "an ordered model of a disordered alloy, made by putting other elements into a structure from the Materials Project or the Crystallography Open Database and relaxing it with the learned potential PET-OMat"}, "values": {"mean_charges_e": {"Hf": 2.74, "Zr": 2.7, "O": -1.37}, "mean_basin_volumes_Å3": {"Hf": 9.8, "Zr": 9.9, "O": 11.9}}, "ground_state": {"method": "r²SCAN", "program": "our DFT code", "energy_above_hull_meV_per_atom": 20, "magnetic_order": "none"}, "run_times": {"this_property": ["Our DFT code, r²SCAN single point with Bader charges (24 atoms, 150 k-points): 37 s on 16 vCPUs (AMD EPYC)."]}}